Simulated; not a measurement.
{"formula": "CsSb4O6I", "space_group": "P6/mmm", "property": "effective masses", "method": {"name": "r²SCAN+rVV10 without spin–orbit coupling or phonons, as the bare bands' conductivity masses, averaged over each edge's carriers at 300 K", "program": "The DFT code and BoltzTraP2 26.3.1", "known_error": "In our tests against HSE06 with spin–orbit coupling, r²SCAN's mean masses were 8% off for the electrons of 12 semiconductors and 13% off for the holes of nine, which were mostly too light."}, "notes": ["A carrier's mass is the harmonic mean over directions.", "The distance to the next band is the least at one k-point, among the states within 0.1 eV of the edge.", "Spin–orbit coupling on its heavy atoms can change the masses markedly.", "The remaining notes are on the crystal's structure and ground state.", "The gap in r²SCAN+rVV10 is typically 20 to 30% too narrow, by our tests.", "With spin–orbit coupling a gap in r²SCAN+rVV10 is usually too narrow, so it needn't be nearer the real one than the gap without."], "values": {"electron_mass_mₑ": 0.66, "electron_masses_by_direction_mₑ": {"in the ab plane": 0.52, "along c": 1.4}, "electron_density_of_states_mass_mₑ": 1.1, "effective_density_of_conduction_states_at_300_K_per_cm3": 2.9e+19, "conduction_bottom_at": "Γ", "distance_to_the_next_conduction_band_eV": 0.0, "hole_mass_mₑ": 0.86, "hole_masses_by_direction_mₑ": {"in the ab plane": 0.6, "along c": 6.8}, "hole_density_of_states_mass_mₑ": 2.5, "effective_density_of_valence_states_at_300_K_per_cm3": 9.8e+19, "valence_top_at": "L", "distance_to_the_next_valence_band_eV": 0.56}, "structure": {"cell": {"a": 5.774, "c": 9.619}, "sites": [["Cs", "1a", 0, 0, 0], ["Sb", "4h", "1/3", "2/3", 0.2907], ["O", "6i", 0.5, 0, 0.1808], ["I", "1b", 0, 0, 0.5]], "relaxed_in": "r²SCAN+rVV10", "starting_structure": "a calculated one, made by putting other elements into a structure from the Materials Project or the Crystallography Open Database and relaxing it with the learned potential PET-OMat"}, "ground_state": {"method": "r²SCAN+rVV10", "program": "dft", "energy_above_hull_meV_per_atom": 36, "magnetic_order": "none"}, "notes_on_the_results": {"notes": ["Two bands meet at the conduction bottom, to within 5 meV."]}, "run_times": {"this_property": ["r²SCAN+rVV10 single point with band energies (12 atoms, 48 k-points, bands at 24 k-points): 7 s on 4 vCPUs (AMD EPYC).", "r²SCAN+rVV10 single point with band energies, 4 runs (12 atoms, 48 k-points): from 11 s (bands at 156 k-points) to 37 s (bands at 320 k-points) on 16 vCPUs (Intel Xeon), summing to 77 s.", "BoltzTraP2, band interpolation and Boltzmann transport (12 atoms, 4 bands, 323 irreducible k-points): 4 s on 4 vCPUs (Intel Xeon).", "Together these used 21 vCPU-minutes."]}}